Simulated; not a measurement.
{"formula": "SrFe2In3", "space_group": "Cmcm", "property": "orbital make-up of the electronic states", "method": {"name": "r²SCAN, with Löwdin's projections of the states", "program": "our DFT code", "known_error": "In our tests on 61 crystals, our DFT code and VASP agreed within 0.05 eV on a centre and 1 point on a share nine times in ten, but another choice of orbitals often changes a share by 10 to 60% of itself, and typically moves a centre by 0.1 eV, or by 0.3 for an early metal's d and 0.7 for a metal's p."}, "notes": ["Our DFT code projects the states on free atoms' orbitals, made orthogonal by Löwdin's method, and our own script averages over energy, so counts and shares are approximate.", "A shell's centre is the mean energy of the middle 80% of its filled states, over all its element's atoms, and its marks are the means around their 10% and 90% points. Its count includes its share of the bonds, so a formally empty shell has one too.", "Energies are from the Fermi level, and states are counted down to −12 eV, or −17 for In 5s and In 5p. A shell may have gaps between its marks, so its centre is a mean and needn't be a level. Weight in a distant band can pull a mark far out, and the centre too.", "Densities of states are of both spins, and are converged to about 5%, except beside narrow peaks and in dips. Those at the Fermi level are averaged over about 0.1 eV, so beside a steep edge they take in its tail.", "The rest of the states lies in shells that aren't named, such as most elements' outer s, or in no orbital, as between the atoms. Most metals' empty p shells aren't projected on, so their neighbours' counts and shares take in part of that weight.", "The empty d shell of Sr is projected on for the shares, and not for the counts.", "The d shell of Sr is wide enough to take in part of the neighbours' states, so its weight at the Fermi level can be too high.", "These states are calculated without spin–orbit coupling, which would split In 5p.", "The remaining notes are on the crystal's structure and ground state.", "r²SCAN puts the magnetic metals Cr, Fe and Co too low in energy beside many of their compounds, so one that has been made can seem unstable, most of all where that element is among its competing phases.", "r²SCAN can give a metal moments that are too large, or that the real one lacks, and can choose the wrong order."], "values": {"filled_shells": {"Fe 3d": {"electrons_per_atom": 6.7, "centre_eV": -2.61, "lower_mark_eV": -4.0, "upper_mark_eV": -0.6}, "In 5s": {"electrons_per_atom": 1.2, "centre_eV": -6.01, "lower_mark_eV": -8.6, "upper_mark_eV": -2.2}, "In 5p": {"electrons_per_atom": 2.6, "centre_eV": -2.79, "lower_mark_eV": -6.7, "upper_mark_eV": -0.7}}, "states_at_the_fermi_level_per_eV_per_atom": 0.5, "mean_states_per_eV_per_atom_in_ranges_from_the_fermi_level": {"−1.5 to 0 eV": 0.75, "−0.3 to 0 eV": 0.45, "0 to 0.3 eV": 0.52, "0 to 1.5 eV": 0.61}, "shares_at_the_fermi_level_percent": {"Fe 3d": 62, "In 5p": 20, "Sr 4d": 9, "In 5s": 2, "the rest": 6}, "states_at_the_fermi_level_per_eV_per_atom_of_its_element": {"Sr 4d": 0.28, "Fe 3d": 0.94, "In 5s": 0.022, "In 5p": 0.2}}, "structure": {"cell": {"a": 11.148, "b": 8.974, "c": 5.475}, "sites": [["Sr", "4c", 0, 0.1693, 0.25], ["Fe", "8e", 0.291, 0, 0], ["In", "4c", 0, 0.5588, 0.25], ["In", "8g", 0.1942, 0.776, 0.25]], "relaxed_in": "r²SCAN", "starting_structure": "a guess, made by putting other elements into a known structure and scaling its cell"}, "ground_state": {"method": "r²SCAN", "program": "our DFT code", "energy_above_hull_meV_per_atom": 249, "magnetic_order": "antiferromagnetic"}, "notes_on_the_results": {"notes": ["Within 1.5 eV of the Fermi level the density of states, per eV and atom and averaged over about 0.1 eV, is highest (0.98) at −0.95 eV. It stays above half of that from −1.78 to −0.28 eV, which reaches beyond those 1.5 eV. Within 1.5 eV of the Fermi level it is lowest (0.34) at +0.40 eV."]}, "run_times": {"this_property": ["Our DFT code, r²SCAN single point with density of states, 3 runs (12 atoms, 1,200-point k-mesh for the density of states, spin-polarised): from 2.4 min (175 k-points) to 6.5 min (640 k-points) on 16 vCPUs, summing to 13 min.", "Of these, the runs added for the analysis of the shells (methods run: r²SCAN) used 2.4 vCPU-hours.", "Of these, the runs added for the analysis of the Fermi level (methods run: r²SCAN) used 59 vCPU-minutes.", "A calculation may also rest on runs that weren't added for it."]}}